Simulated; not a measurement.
{"formula": "Na2PtO3", "space_group": "Fddd", "property": "elastic stiffness", "method": {"name": "r²SCAN, from the stresses under strains of about 1% with the atoms relaxed, at 0 K", "program": "dft", "known_error": "In our tests of r²SCAN on semiconductors and insulators without moments, the bulk modulus was typically 6% from the measured one (167 crystals), and the shear modulus 4%, mostly too high (57)."}, "notes": ["The constants are the independent ones, in Voigt's notation, with x along a and y in the plane of a and b.", "The first three moduli are a polycrystal's, as Hill's means of Reuss's and Voigt's bounds, and they give the sound speeds and the Debye temperature. The hydrostatic bulk modulus is a single crystal's, in the limit of zero pressure. The minimum conductivity is Cahill's estimate of what vibrations alone would carry in the same solid fully disordered, at high temperature, and isn't the crystal's.", "An elastically stable crystal can still have unstable vibrations.", "The values leave out spin–orbit coupling.", "The remaining notes are on the crystal's structure and ground state.", "In our tests on compounds of Rh, Ir, Pd, Pt or Au with oxygen or a halogen, the gap in r²SCAN was typically 30 to 50% narrower than HSE06's, which may itself be too wide."], "values": {"bulk_modulus_GPa": 115, "shear_modulus_GPa": 65.4, "young_modulus_GPa": 165, "poisson_ratio": 0.26, "elastically_stable": true, "elastic_constants_GPa": {"C11": 172, "C12": 61.0, "C13": 93.2, "C22": 231, "C23": 51.6, "C33": 230, "C44": 49.4, "C55": 90.1, "C66": 58.1}, "density_g_per_cm3": 7.2, "hydrostatic_bulk_modulus_GPa": 115, "bulk_modulus_bounds_GPa": [115, 116], "shear_modulus_bounds_GPa": [62.9, 67.9], "universal_anisotropy_index": 0.41, "bulk_over_shear_modulus": 1.76, "young_moduli_along_x_y_z_GPa": [127, 207, 177], "linear_compressibilities_along_x_y_z_per_TPa": [3.57, 2.89, 2.26], "longitudinal_sound_speed_km_per_s": 5.3, "transverse_sound_speed_km_per_s": 3.01, "mean_sound_speed_km_per_s": 3.35, "debye_temperature_K": 447, "minimum_lattice_thermal_conductivity_W_per_m_K": 1.3}, "structure": {"origin_choice": 2, "cell": {"a": 6.37, "b": 8.932, "c": 18.749}, "sites": [["Na", "16g", 0.125, 0.125, 0.0455], ["Na", "16g", 0.125, 0.125, 0.3692], ["Pt", "16g", 0.125, 0.125, 0.5414], ["O", "16e", 0.4154, 0.125, 0.125], ["O", "32h", 0.1018, 0.355, 0.7144]], "relaxed_in": "r²SCAN", "starting_structure": "a measured one from the Crystallography Open Database"}, "ground_state": {"method": "r²SCAN", "program": "dft", "energy_above_hull_meV_per_atom": 0, "magnetic_order": "none"}, "run_times": {"this_property": ["r²SCAN relaxation in a fixed cell for the elastic constants, 7 runs (24 atoms, 96 k-points): from 15 s (4 steps) to 23 s (5 steps) on 16 vCPUs (AMD EPYC), summing to 2.3 min."]}}